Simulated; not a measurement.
{"formula": "Li2PoBr6", "space_group": "P-31m", "property": "band gap", "method": {"name": "HSE06, without phonons or spin–orbit coupling, but for the values that name the coupling", "program": "dft", "known_error": "We have no test against measurement on compounds of Po or At, and in our tests on 56 of Tl, Pb or Bi, HSE06 without spin–orbit coupling missed the measured gap by 0.5 eV on average, and was usually too wide."}, "notes": ["The change that spin–orbit coupling makes to the gap is from HSE06 made self-consistent with it.", "In our tests on 16 gaps under 4 eV, HSE06 with the coupling was 0.2 eV narrower than measured on average, and it can be 1 eV narrower in an ionic crystal.", "The remaining notes are on the crystal's structure and ground state.", "Nearly all the compounds of Po from which the hull is built are copies of like elements' compounds, so a missing competing phase is likelier than usual."], "structure": {"cell": {"a": 6.79, "c": 6.302}, "sites": [["Li", "2c", "1/3", "2/3", 0], ["Po", "1a", 0, 0, 0], ["Br", "6k", 0.3385, 0, 0.2473]], "relaxed_in": "r²SCAN+rVV10", "starting_structure": "a calculated one, made by putting other elements into a structure from the Materials Project or the Crystallography Open Database, with its cell estimated from like compounds, by learned potentials and a fit to DFT's volumes"}, "values": {"band_gap_eV": 3.48, "gap_type": "direct", "valence_top_at": "A", "conduction_bottom_at": "A", "least_direct_gap_eV": 3.48, "band_gap_with_spin_orbit_eV": 2.16, "least_direct_gap_with_spin_orbit_eV": 2.16}, "ground_state": {"method": "r²SCAN+rVV10", "program": "dft", "energy_above_hull_meV_per_atom": 0, "band_gap_eV": 3.06, "band_gap_with_spin_orbit_eV": 1.81, "magnetic_order": "none"}, "run_times": {"this_property": ["HSE06 single point with band energies, 2 runs (9 atoms, 3×3×3 k-mesh): 18 s (bands at 5 k-points) and 19 s (bands at 2 k-points) on 16 vCPUs.", "HSE06+SOC single point with band energies (9 atoms, 3×3×3 k-mesh, bands at 2 k-points): 3.0 min on 16 vCPUs (Intel Xeon).", "Together these used 57 vCPU-minutes."]}}